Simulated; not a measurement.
{"formula": "Sc2In4O9", "space_group": "P-3c1", "property": "point defect", "of": {"defect": "Sn on In's site", "site": ["In", "4d", "1/3", "2/3", 0.3096]}, "method": {"name": "r²SCAN supercell at one k-point, searched from several starting structures in PBEsol, corrected for its size, and set against HSE06's band edges", "program": "VASP 6.6.1, with our DFT code for the band edges and the permittivity, and pydefect 0.10.1 for the correction", "known_error": "Twenty donors' levels were 0.15 eV from measured ones on average, but the seven deeper than 0.1 eV were 0.4 off and the worst 1.4; formation energies were 0.5 eV off for Schottky and Frenkel pairs, nearly all in halides, and a like calculation of neutral oxygen vacancies was 0.8 eV off."}, "notes": ["Charges from +1 to −1 were calculated, in a supercell of 120 atoms whose images lie 10.9 Å apart. There, at one mean-value k-point, away from Γ, VASP relaxed twelve defect structures with PBEsol, and then, with r²SCAN, the best at each charge that the defect held. A relaxation stops, often at its first step in the second functional, once it is predicted to gain under 4 meV more in the first or 8 meV in the second, and that gain is counted. One that runs out of steps may have up to 50 meV left. The size correction (after Kumagai and Oba) uses a static permittivity of 13.3 to 15.8 by axis. Of two sites it is on the one that is lowest at a charge of +1, by 0.07 eV in PBEsol. Its other charges were started only there, and on another site its levels may differ.", "The remaining notes are on the crystal's structure and ground state.", "The gap in r²SCAN is typically 20 to 30% too narrow, by our tests."], "caution": "Some of these results are doubtful; see the notes after them.", "values": {"host_band_gap_eV": 4.01, "stable_charges": [1, 0], "transition_levels": [{"charges": "+1/0", "above_valence_band_eV": 3.99, "below_conduction_band_eV": 0.02, "kind": "shallow donor"}], "formation_energy_with_fermi_level_at_valence_band_top_eV": {"+1": -3.16, "0": 0.82}, "formation_energy_with_fermi_level_in_mid_gap_eV": -1.16, "growth_for_these_energies": {"favours_the_defect": "most", "chemical_potentials_from_elements_at_0_K_eV": {"Sn": 0.0, "In": -0.42}, "in_equilibrium_with": ["the phases into which the crystal would decompose, in its place", "elemental Sn", "solid In₂O₃ from the Materials Project", "solid SnO₂ from the Materials Project"]}}, "structure": {"cell": {"a": 5.441, "c": 14.524}, "sites": [["Sc", "4c", 0, 0, 0.1448], ["In", "4d", "1/3", "2/3", 0.0233], ["In", "4d", "1/3", "2/3", 0.3096], ["O", "6f", 0.2903, 0, 0.25], ["O", "12g", 0.0359, 0.3604, 0.9161]], "relaxed_in": "r²SCAN", "starting_structure": "a calculated one from the Alexandria database"}, "ground_state": {"method": "r²SCAN", "program": "our DFT code", "energy_above_hull_meV_per_atom": 41, "magnetic_order": "none"}, "notes_on_the_results": {"notes": ["Aligned by the mean electrostatic potential, HSE06's valence-band top lies 0.71 eV below r²SCAN's, and its conduction-band bottom 0.23 eV above r²SCAN's, whose gap is 3.07 eV with the supercell's settings. Unless it is said below, a deep level stays put while those edges move, so its depth changes by that edge's shift.", "The level (+1/0) is shallow: no deeper state of its electron was found by a search that began in PBEsol, and a hydrogen-like model with a calculated band mass of 0.32 free-electron masses binds it by roughly 0.022 eV.", "At a charge of +1, it has 6 O at 2.05 to 2.14 Å, where In had 6 O at 2.13 to 2.26 Å.", "These energies put the crystal 41 meV per atom above its competing phases of other formulas, so it is taken as level with them, which narrows the chemical potentials' range or fixes them.", "At a charge of −1 the extra electrons spread widely from each of the search's usual starting structures that settled in PBEsol, whose conduction band lies too low. So four distorted starting structures were relaxed again at a k-point where that band lies 0.85 eV higher. The lowest structure that kept those electrons localised was relaxed in r²SCAN at the usual k-point, and kept them there too.", "With the Fermi level at the valence-band top, the formation energy is 5.31 eV at a charge of −1. By these runs that charge is never stable, and in a larger cell the defect may not keep it.", "O₂ is taken as no richer than at 1000 K and 1 bar, and all else is at 0 K. With the Fermi level less than 3.16 eV above the valence-band top its energy is below zero, so it would form until it had pushed the Fermi level back.", "Only the nearest neighbours are listed, so longer bonds may be left out. HSE06 often makes so wide a gap too narrow, by a few tenths of an eV or, in the widest, by over 2 eV, so levels may lie further from one edge or both than is given, and one just inside the true gap may be missed. The edges' error also passes into the formation energies of charged states, and of those with a shallow or localised carrier."]}, "run_times": {"this_property": ["Our DFT code, r²SCAN single point (30 atoms, 36 k-points): 14 s on 4 vCPUs (Intel Xeon).", "Our DFT code, HSE06 single point with band energies (30 atoms, 36 k-points, bands at 2 k-points): 3.5 min on 16 vCPUs (Intel Xeon).", "Our DFT code, r²SCAN single point with band energies (30 atoms, 54 k-points, bands at 4 k-points): 11 s on 4 vCPUs (Intel Xeon 6975P-C).", "Our DFT code, r²SCAN DFPT Γ-point phonons, permittivity and Born charges with their ground state (30 atoms, 36 k-points, further k-points of its own for the field's response): 2.0 min on 16 vCPUs (Intel Xeon).", "pydefect, finite-size charge corrections, 17 runs: 2 to 4 s each on 4 vCPUs, summing to 42 s.", "Its runs, timed or not, include those on the perfect crystal, and any on an element, but not those behind its hull of competing phases."]}}